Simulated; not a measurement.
{"formula": "TaCoAl", "space_group": "P-62m", "property": "magnetic ground state among collinear orders", "method": {"name": "r²SCAN", "program": "dft", "known_error": "On metals of V to Ni other than oxides and halides in our tests, it told rightly whether a magnet has a net moment or is an antiferromagnet in 82 of 96, made strong magnets' net moments 14% too large on average, and gave moments to 13 of 22 that have no magnetic order. Its competing phases and elements may have used any of our builds. Put on one zero, their energies agreed within 0.13 meV per atom in nine of ten, but about one magnetic run in fifty ended in another state."}, "notes": ["The moments are spins alone, and a site's is that within a sphere whose radius is about 0.4 of its atom's shortest bond.", "A label such as Co1 counts that element's sites, in the structure's order.", "The values with spin–orbit coupling rest on a further run, with no atom moved and the spins started along c. All the others leave it out.", "The polarisation is averaged over about 0.1 eV.", "Moments that are too large can reverse the polarisation's sign, as they do in iron.", "r²SCAN puts the magnetic metals Cr, Fe and Co too low in energy beside many of their compounds, so one that has been made can seem unstable, most of all where that element is among its competing phases.", "In our tests r²SCAN made most magnetic metals' net moments too large, a few by over half. A weak moment can be several times too large, and even a large one may not be real."], "caution": "Some of these results are doubtful; see the notes after them.", "structure": {"cell": {"a": 6.939, "c": 3.054}, "sites": [["Ta", "3f", 0.3908, 0, 0], ["Co", "1a", 0, 0, 0], ["Co", "2d", "1/3", "2/3", 0.5], ["Al", "3g", 0.7321, 0, 0.5]], "relaxed_in": "r²SCAN", "starting_structure": "a calculated one from the Alexandria database"}, "values": {"magnetic_order": "ferromagnetic", "kind_of_order_is_decided_in_this_method": true, "net_moment_μB_per_formula_unit": 1.0, "magnetisation_T": 0.27, "site_moments_μB": {"Ta": 0.05, "Co1": 0.87, "Co2": 1.05}, "spin_polarisation_at_fermi_level_percent": 68, "with_spin_orbit": {"sizes_of_spin_moments_μB": {"Co": {"from": 0.86, "to": 1.04}}, "net_spin_moment_μB_per_formula_unit": 0.99}, "without_it_on_the_same_k_points": {"sizes_of_spin_moments_μB": {"Co": {"from": 0.88, "to": 1.05}}, "net_spin_moment_μB_per_formula_unit": 1.0}, "list_of_orders": [{"order": "parallel spins", "energy_meV_per_magnetic_atom": 0}, {"order": "spins opposed in 1/3 of the Co2–Co2 pairs at 4.01 Å and 1/3 of the Co1–Co2 pairs at 4.29 Å", "energy_meV_per_magnetic_atom": 32}, {"order": "spins opposed in none of the Co2–Co2 pairs at 4.01 Å and all of the Co1–Co2 pairs at 4.29 Å", "energy_meV_per_magnetic_atom": 43}]}, "ground_state": {"method": "r²SCAN", "program": "dft", "energy_above_hull_meV_per_atom": 109}, "notes_on_the_results": {"notes": ["By their coarse meshes of k-points, the list's energies can be several meV off.", "This is the lowest state found from 16 collinear starts. The list's distances and energies, per Co, are from rougher runs with fewer k-points, on the structure relaxed from parallel spins. With the two compared states relaxed and with the full k-points, the best other state (spins opposed in 2/3 of the Co2–Co2 pairs at 4.01 Å) lies 28 meV per Co higher. The list leaves out further states, from +54 up.", "The best other state has relaxed into a structure that differs from the ground state's by a strain of up to 4.2% and shifts of up to 0.06 Å. A start with parallel spins that is relaxed from there reaches no clearly lower form."]}}